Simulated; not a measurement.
{"formula": "Ti2NiRu", "space_group": "P4/mmm", "property": "Mössbauer parameters", "of": {"nucleus": "99Ru"}, "method": {"name": "r²SCAN", "program": "dft", "known_error": "In our tests its isomer shifts missed 11 measured ones by 0.06 mm/s on average, of a range of 1.9."}, "notes": ["The parameters are for atoms at rest. Velocities are for the γ ray of 89.4 keV. The coupling is eQVzz, for the excited level's tabulated quadrupole moment Q of +231 mb (Stone, IAEA, INDC(NDS)-0833, 2021).", "The hyperfine field rests on the calculated magnetic order, leaves out its orbital and dipolar parts, which can be as large, and isn't given as a value. In our tests on two oxides, with parallel spins, it was 0.9 and 2.9 times the measured one.", "The isomer shift is against Ru metal, from the density at the nucleus by a straight line that is fitted to the measured shifts of 11 sites. Four of those are complex ions, which we calculated in salts of our own choice. We haven't compared this nucleus's calculated couplings with measured ones.", "The gradients are those of the magnetic state, whose order, uneven filling of the orbitals or slight distortion can give a site a gradient or an asymmetry that the structure's symmetry forbids.", "The remaining notes are on the crystal's structure and ground state.", "r²SCAN can give a metal moments that are too large, or that the real one lacks, and can choose the wrong order."], "values": {"sites": {"Ru": {"isomer_shift_mm_per_s": 0.08, "quadrupole_coupling_mm_per_s": 0.06, "Vzz_1e21_V_per_m2": 0.84, "asymmetry": 0, "Vzz_axis": "along c", "contact_hyperfine_field_T": null}}}, "structure": {"cell": {"a": 3.068, "c": 5.924}, "sites": [["Ti", "2g", 0, 0, 0.2448], ["Ni", "1c", 0.5, 0.5, 0], ["Ru", "1d", 0.5, 0.5, 0.5]], "relaxed_in": "r²SCAN", "starting_structure": "a calculated one from the Alexandria database"}, "ground_state": {"method": "r²SCAN", "program": "dft", "energy_above_hull_meV_per_atom": 40, "magnetic_order": "antiferromagnetic"}, "notes_on_the_results": {"notes": ["At Ru the calculation gives a contact hyperfine field of zero.", "By Löwdin's projections, Ru's d orbitals hold 7.45 electrons, and dxy + dx²−y² − (dxz + dyz)/2 − dz² is 0.00, with z along the axis of Vzz. These counts move charge from anions to cations, so they compare only between sites with like neighbours, and to about 0.03 electron. A positive imbalance makes Vzz more positive, but uneven p orbitals, which aren't counted, often outweigh it."]}, "run_times": {"this_property": ["r²SCAN single point with electric field gradients, 2 runs (8 atoms, spin-polarised): 27 s (1,728 k-points) and 49 s (4,000 k-points) on 16 vCPUs (AMD EPYC).", "r²SCAN single point (8 atoms, 1,944 k-points, spin-polarised): 34 s on 16 vCPUs (AMD EPYC).", "Together these used 29 vCPU-minutes."]}}